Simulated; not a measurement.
{"formula": "Na3YBr6", "space_group": "P2_1/c", "property": "band gap under pressure", "method": {"name": "r²SCAN+rVV10, from cells of slightly less and more volume with the shape and atoms relaxed, at 0 K", "program": "dft", "known_error": "In our tests of r²SCAN on nine mostly stiff crystals without moments, the gap's dE/d ln V was on average 1.0 eV from the measured one and its dE/dP 7 meV per GPa, though a soft crystal's error per GPa can be many times that."}, "notes": ["The remaining notes are on the crystal's structure and ground state.", "The gap of a halide in r²SCAN+rVV10 is typically 25 to 35% too narrow, by our tests."], "caution": "Some of these results are doubtful; see the notes after them.", "values": {"gap_slope_with_pressure_meV_per_GPa": -26.7, "gap_slope_with_log_volume_eV": 0.56, "least_direct_gap_slope_with_log_volume_eV": 0.68, "hydrostatic_bulk_modulus_GPa": 21.0}, "structure": {"cell": {"a": 7.046, "b": 7.655, "c": 12.649, "beta": 122.91}, "sites": [["Na", "2a", 0, 0, 0], ["Na", "4e", 0.204, 0.0972, 0.7435], ["Y", "2d", 0.5, 0, 0.5], ["Br", "4e", 0.1058, 0.1786, 0.4288], ["Br", "4e", 0.2575, 0.688, 0.423], ["Br", "4e", 0.4077, 0.0574, 0.2574]], "relaxed_in": "r²SCAN+rVV10", "starting_structure": "a calculated one from the Materials Project"}, "ground_state": {"method": "r²SCAN+rVV10", "program": "dft", "energy_above_hull_meV_per_atom": 7, "band_gap_eV": 4.78, "magnetic_order": "none"}, "notes_on_the_results": {"notes": ["With 2% less and more volume (steps of 0.02 in ln V), and the shape and atoms relaxed, the pressure changes by +0.44 and −0.40 GPa, which is a bulk modulus of 21.0 GPa. Each 1% of volume changes a by 0.44%, b by 0.20% and c by 0.43%, and the angles too.", "The r²SCAN+rVV10 gap changes by −12 meV when squeezed and by +10 meV when stretched, so dE/d ln V is 0.56 eV and dE/dP is −26.7 meV per GPa.", "The least direct gap changes by −15 meV when squeezed and by +12 meV when stretched, so its dE/d ln V is 0.68 eV and its dE/dP is −32.5 meV per GPa.", "A slope of under 1 eV in the volume is within the method's error, so even its sign is unsure."]}, "run_times": {"this_property": ["r²SCAN+rVV10 relaxation in a fixed cell, 9 runs (20 atoms, 72 k-points): from 9 s (1 step) to 39 s (4 steps) on 16 vCPUs (AMD EPYC), summing to 2.9 min.", "r²SCAN+rVV10 single point with band energies, 3 runs (20 atoms, 24 k-points, bands at 39 k-points): 8 to 13 s each on 16 vCPUs (AMD EPYC), summing to 30 s.", "Together these used 55 vCPU-minutes."]}}